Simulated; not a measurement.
{"material": "amorphous Al₈₀Sc₂₀ oxynitride with 35% N", "nominal_atomic_percent": {"Al": 35.14, "N": 19.63, "O": 36.45, "Sc": 8.79}, "how_its_cells_were_made": "The learned potential PET-MAD-S 1.6 cooled 6 melts of about 99 atoms (starting temperature 3400 to 3900 K) at 75 to 86 K/ps, with its pressure corrected to DFT's, to 45% of their starting temperature, and then to 300 K in a few ps. VASP, in r²SCAN+rVV10 without spin, then relaxed each glass's atoms and volume at 0 K. Springs kept the hot anions from pairing. So fast a quench leaves more disorder than a real glass has, and the composition may really crystallise or unmix.", "cell": "Number 2 of 6. One cell's values scatter about the glass's.", "atoms_in_the_cell": {"Al": 35, "N": 19, "O": 36, "Sc": 8}, "structure": {"method": "A learned potential's quench, last relaxed in r²SCAN+rVV10 by our DFT code.", "cubic_cell_side_angstrom": 10.295, "positions_angstrom": {"Al": [[4.79, 2.11, 3.93], [5.17, 7.26, 2.69], [8.96, 1.49, 7.15], [6.67, 10.02, 9.04], [0.21, 8.34, 2.5], [8.15, 7.77, 7.31], [7.19, 4.47, 6.51], [9.55, 3.49, 5.09], [1.35, 3.02, 8.52], [4.06, 9.26, 8.06], [9.41, 8.3, 9.94], [5.5, 7.41, 10.09], [7.45, 1.95, 4.37], [3.23, 6.02, 8.6], [6.14, 1.71, 6.98], [1.24, 8.38, 7.93], [3.67, 1.66, 9.05], [1.87, 0.38, 3.13], [7.98, 6.63, 4.61], [0.71, 5.39, 9.83], [8.01, 5.85, 9.44], [4.97, 9.9, 1.75], [5.74, 4.1, 8.97], [1.75, 5.4, 1.83], [2.05, 3.39, 4.01], [4.47, 10.08, 5.01], [0.48, 6.12, 4.45], [4.1, 4.81, 0.67], [3.9, 3.66, 6.54], [2.91, 2.42, 1.41], [5.8, 1.94, 0.93], [6.89, 4.46, 1.44], [8.05, 7.07, 1.82], [9.81, 5.66, 7.17], [6.99, 9.07, 4.17]], "N": [[5.39, 5.42, 1.86], [2.15, 2.31, 10.03], [2.51, 5.8, 0.01], [5.67, 3.54, 7.24], [6.96, 7.48, 3.2], [4.41, 1.42, 2.15], [9.06, 8.62, 1.4], [4.52, 8.17, 1.17], [6.38, 0.2, 0.55], [3.73, 3.44, 4.72], [9.45, 5.31, 5.39], [0.74, 8.91, 9.56], [8.12, 2.82, 6.11], [7.93, 5.88, 7.64], [5.73, 1.11, 5.26], [2.93, 7.72, 8.18], [7.93, 8.31, 5.6], [4.76, 3.05, 10.12], [0.65, 4.66, 8.19]], "O": [[5.19, 9.32, 3.54], [5.58, 8.59, 8.77], [5.05, 0.77, 8.1], [3.43, 5.31, 6.98], [8.98, 2.73, 3.61], [1.3, 4.93, 3.51], [1.5, 7.24, 5.27], [4.3, 8.94, 6.28], [6.7, 5.44, 5.12], [7.5, 0.96, 7.98], [7.32, 2.71, 1.42], [4.22, 6.68, 4.11], [3.07, 4.11, 1.96], [1.69, 2.12, 2.76], [9.6, 6.49, 9.86], [8.35, 5.27, 1.96], [9.65, 7.27, 3.68], [1.44, 7.2, 1.94], [8.15, 8.83, 8.76], [1.45, 9.52, 6.65], [0.55, 9.64, 3.65], [3.1, 10.23, 9.27], [0.23, 1.71, 8.03], [6.24, 3.12, 3.67], [0.44, 4.47, 1.0], [10.04, 7.51, 7.26], [2.85, 2.47, 7.48], [9.72, 1.36, 0.89], [4.93, 5.76, 9.34], [7.69, 0.31, 3.54], [2.91, 0.53, 4.58], [2.02, 9.94, 1.54], [0.92, 2.9, 5.3], [9.71, 0.52, 5.89], [7.22, 4.39, 9.89], [7.16, 7.0, 0.21]], "Sc": [[9.39, 3.19, 1.74], [8.24, 0.25, 1.61], [10.12, 8.9, 5.42], [3.33, 7.14, 5.88], [5.17, 4.86, 3.92], [1.03, 0.55, 10.19], [2.48, 8.21, 0.36], [1.4, 1.12, 6.25]]}}, "density": {"method": "The volume that VASP's r²SCAN+rVV10 gave after the learned potential's quench.", "known_error": "It was 4% from the measured density (root mean square) in 45 oxide glasses and dense films.", "g_per_cm3": 3.27}, "thermal_conductivity": {"method": "Calculated by the harmonic theory of Allen and Feldman, in r²SCAN+rVV10 without spin, by our plane-wave PAW DFT code. That relaxed the cell's atoms again at its volume, to 0.003 eV/Å, and found its force constants by perturbation theory, at 500 eV and Γ. They were interpolated to 4×4×4 wavevectors, with the long-ranged forces of the Born charges. A mode's diffusivity sums its couplings to the others by the heat flux, and we gave that sum's delta function a Gaussian's standard deviation of 1.5 meV, which is four spacings of the lower half of the modes. The modes have Bose–Einstein statistics, and the structure is frozen at every temperature. Anharmonicity, the long free paths of sound waves, any electrons' heat and a film's interfaces are left out.", "known_error": "It usually reads low, and it failed its check on films. For about 55 bulk oxide glasses at room temperature, it gave a median 0.8 of the measured value, and 0.65 to 1.1 for eight in ten. About a quarter of those were measured as diffusivities, which we multiplied by our own heat capacities. For 19 oxide and nitride films the median was 0.8 too, but that range was 0.5 to 1.6, and it predicted the changes between one laboratory's films no better than assuming none. In–Zn and In–Ga–Zn oxides read 0.45 to 0.75, and no oxide of Hf or Zr could be checked. Other temperatures are nearly unchecked, and the cold values can be much lower still, as Si₃N₄'s was at 100 K.", "cautions": ["Some of these results are doubtful; see the notes after them."], "at_300_k_w_per_m_k": 1.46, "along_x_y_and_z_at_300_k_w_per_m_k": [1.37, 1.5, 1.5], "by_temperature_w_per_m_k": {"100 K": 0.562, "150 K": 0.892, "200 K": 1.14, "250 K": 1.32, "300 K": 1.46, "400 K": 1.63, "500 K": 1.72, "600 K": 1.78}, "notes_on_the_results": {"cautions": ["In this cell, halving or doubling the Gaussian changes the value at 100 K by 10%."]}}, "dielectric_response": {"method": "Perturbation theory in r²SCAN+rVV10 by our DFT code, on a shifted 2×2×2 mesh, with the ions' part from the harmonic modes at Γ. One soft mode can dominate that part in a cell.", "known_error": "These weren't themselves checked against measurements. In 356 oxide cells both constants were a median 2% above those of a method in VASP, whose static constant erred by about 25% against measured oxides. That one was 1.6 to 1.8 times too high for five of nine films with much La or Zr, and only 0.4 to 0.6 of the four highest measured constants, those of Nb₂O₅, SrTa₂O₆, LaLuO₃ and a bismuth borate.", "electronic_dielectric_constant": 3.69, "static_dielectric_constant": 11.0, "mean_born_charges_e": {"Al": 2.71, "N": -2.44, "O": -2.13, "Sc": 3.51}}, "run_times": ["r²SCAN+rVV10 relaxation, perturbation theory with a field and Allen–Feldman sums in our DFT code (98 atoms): 396 s on 16 vCPUs (AMD EPYC)."]}